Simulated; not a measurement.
{"formula": "PdPtZn4", "space_group": "C2/m", "property": "plasma frequency and Fermi velocity", "method": {"name": "r²SCAN", "program": "The DFT code and BoltzTraP2 26.3.1", "known_error": "In our tests on 28 metals, its plasma frequencies missed the measured ones by 13% in the median and were mostly too high, most of all in the magnets Fe and FeSn, at 1.7 and 2.6 times the measured."}, "notes": ["BoltzTraP2 interpolated the bands from 1842 irreducible k-points. The sums over the Fermi surface are at 300 K, without spin–orbit coupling. The plasma frequency is Drude's, unscreened. All electrons are taken to have one mean free path λ, which isn't calculated. Correlations that make electrons heavier are left out."], "values": {"plasma_frequency_eV": 7.59, "rms_fermi_velocity_1e5_m_per_s": 10.8, "resistivity_times_mean_free_path_1e-16_ohm_m2": 9.55, "lowest_plasma_frequency_eV": 5.95, "highest_plasma_frequency_eV": 8.48, "resistivity_times_mean_free_path_along_best_axis_1e-16_ohm_m2": 7.92, "resistivity_times_mean_free_path_along_worst_axis_1e-16_ohm_m2": 14.7}, "structure": {"cell": {"a": 8.603, "b": 3.695, "c": 5.598, "beta": 108.95}, "sites": [["Pd", "2a", 0, 0, 0], ["Pt", "2c", 0, 0, 0.5], ["Zn", "4i", 0.3341, 0, 0.6668], ["Zn", "4i", 0.3364, 0, 0.1683]], "relaxed_in": "r²SCAN", "starting_structure": "a calculated one from the Alexandria database"}, "ground_state": {"method": "r²SCAN", "program": "dft", "energy_above_hull_meV_per_atom": 46, "magnetic_order": "none"}, "notes_on_the_results": {"notes": ["The plasma frequency is 8.48 eV at 4° from the normal to the bc plane, 8.08 along b and 5.95 at 4° from c, with a root mean square of 7.59. On their own k-mesh, these sums have 0.26 states per eV and atom at the Fermi level.", "The resistivity times λ is 7.92 × 10⁻¹⁶ Ω m² at 3° from the normal to the bc plane, 8.34 along b and 14.7 at 3° from c, with a harmonic mean of 9.55."]}, "run_times": {"this_property": ["r²SCAN single point with band energies (6 atoms, 576 k-points, bands at 262 k-points): 22 s on 4 vCPUs (AMD EPYC).", "r²SCAN single point with band energies, 4 runs (6 atoms, 576 k-points): from 9 s (bands at 320 k-points) to 21 s (bands at 1,842 k-points) on 16 vCPUs (AMD EPYC), summing to 51 s.", "BoltzTraP2, band interpolation and Boltzmann transport, 3 runs (6 atoms, 4 bands): from 9 s (262 irreducible k-points) to 19 s (1,842 irreducible k-points) on 4 vCPUs (Intel Xeon), summing to 38 s.", "Together these used 18 vCPU-minutes."]}}